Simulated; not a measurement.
{"formula": "ScCu2Al3", "space_group": "P6/mmm", "property": "relaxed structure and formation energy", "method": {"name": "r²SCAN", "program": "dft", "known_error": "On alloys and other crystals with few anions or none in our tests, it missed measured formation enthalpies by 0.05 eV per atom and volumes by 1.5% on average. Its competing phases and elements may have used any of our builds. Put on one zero, their energies agreed within 0.13 meV per atom in nine of ten, but about one magnetic run in fifty ended in another state."}, "notes": ["A learned potential took the relaxation's first steps, and DFT finished it. No distortion of lower symmetry was looked for, except any that an order of spins or orbitals brings, so the crystal may be unstable against one.", "The hull is built from a list of measured and predicted phases of these elements, in the same method. Most of those were relaxed by a learned potential and then loosely by DFT, which in a few left the potential's cell as it was.", "In our tests the cohesive energies of 22 transition metals missed by 0.4 eV per atom on average, and a compound carries its elements' errors in proportion.", "The states at the Fermi level are averaged over about 0.1 eV.", "The formation energy is relative to hcp Sc (ferromagnetic in r²SCAN, unlike the real metal; the moments lower that metal by about 40 meV per Sc atom), fcc Cu and fcc Al.", "Our list of phases has no other structure of this formula, so none was compared."], "structure": {"cell": {"a": 5.202, "c": 3.988}, "sites": [["Sc", "1a", 0, 0, 0], ["Cu", "2c", "1/3", "2/3", 0], ["Al", "3g", 0.5, 0, 0.5]], "relaxed_in": "r²SCAN", "before_relaxation": {"source": "a calculated one from the Alexandria database", "space_group": "P6/mmm", "cell": {"a": 5.241, "c": 4.018}, "sites": [["Sc", "1a", 0, 0, 0], ["Cu", "2c", "1/3", "2/3", 0], ["Al", "3g", 0.5, 0, 0.5]]}}, "values": {"formation_energy_eV_per_atom": -0.376, "energy_above_hull_meV_per_atom": 51, "cohesive_energy_eV_per_atom": 4.14, "band_gap_eV": 0.0, "states_at_fermi_level_per_eV_per_atom": 0.26, "unenhanced_sommerfeld_coefficient_mJ_per_K2_per_mol_of_atoms": 0.62, "density_g_per_cm3": 4.5, "volume_Å3_per_atom": 15.58, "magnetic_order": "none", "dimensions_of_bonding": 3, "is_polar": false, "nearest_neighbours_Å": {"Cu–Al": 2.5, "Sc–Cu": 3.0}, "neighbours": {"Sc": "6 Cu at 3.00 Å and 12 Al at 3.28 Å", "Cu": "6 Al at 2.50 Å, 3 Sc at 3.00 Å and 3 Cu at 3.00 Å", "Al": "4 Cu at 2.50 Å, 4 Al at 2.60 Å and 4 Sc at 3.28 Å [icosahedron]"}, "shortest_distances_of_other_pairs_Å": {"Sc–Sc": 3.99}, "lowest_mixture_of_other_formulas": [{"formula": "ScCu6Al6", "space_group": "Immm", "share_of_atoms": 0.481, "formation_energy_eV_per_atom": -0.371, "structure_is_by_analogy": true}, {"formula": "ScCuAl2", "space_group": "Cmcm", "share_of_atoms": 0.444, "formation_energy_eV_per_atom": -0.478, "structure_is_from": "Alexandria"}, {"formula": "ScAl3", "space_group": "Pm-3m", "share_of_atoms": 0.074, "formation_energy_eV_per_atom": -0.481, "structure_is_from": "the Materials Project"}], "energy_above_that_mixture_meV_per_atom": 51}, "notes_on_the_results": {"notes": ["No lower state came from starting with parallel or opposed spins.", "Its electrons could fill whole bands, but these overlap the next by at least 1.56 eV."]}, "run_times": {"relaxation_and_ground_state": ["The learned potential PET-MAD, first guess at the structure, which DFT may not use (6 atoms): 10 s on 4 vCPUs (AMD EPYC).", "r²SCAN single point, 11 runs: from 7 s (6 atoms, 480 k-points, light settings) to 32 s (12 atoms, 216 k-points, spin-polarised, light settings) on 4 vCPUs (Intel Xeon), summing to 2.6 min.", "r²SCAN single point (12 atoms, 240 k-points, spin-polarised, light settings): 11 s on 16 vCPUs (Intel Xeon).", "r²SCAN relaxation (6 atoms, 490 k-points, 5 steps): 15 s on 4 vCPUs (Intel Xeon).", "r²SCAN relaxation (6 atoms, 1,300 k-points, 4 steps): 7 s on 16 vCPUs (Intel Xeon).", "r²SCAN single point with band energies (6 atoms, 640 k-points, bands at 213 k-points): 16 s on 4 vCPUs (Intel Xeon).", "Together these used 18 vCPU-minutes."]}}